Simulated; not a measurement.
{"subject": "Segregation of Si in place of Al to the coincidence interface of Al-terminated θ-CuAl2(001) with two sheets of graphene", "series": ["Guests in place of Al at the coincidence interface of Al-terminated θ-CuAl2(001) with two sheets of graphene, in which the guest changes", "Si in place of Al at the interfaces of CuAl2 (θ phase), in which the other material or the faces that meet changes"], "method": "Plane-wave PAW r²SCAN+rVV10, at a cutoff of 450 eV, with no spin–orbit coupling, zero-point energy or entropy. The periodic cell has 170 sites and one guest for every 1.08 nm² of the interface, 8.5 Å from its images. Its size is fixed, and its second interface, whose atoms are held, is 13.3 Å away across the CuAl2. The learned potential PET-MAD proposed forms at the interface from 67 starts. r²SCAN+rVV10 relaxed 12 of those forms, mostly the likeliest to be lowest. The perfect crystal, in a cell of 96 sites, was searched likewise. Throughout, the perfect crystal included, the guest replaces one Al atom. It may prefer another sort of site, which isn't compared here. A guest beside a vacancy wasn't tried, and a large one may lie lower there. Nor was it tried on the sites of the C or inside that, where it may lie lower. Relaxations ran to 0.015 eV/Å, looser than the program's default, on 5 k-points with a Gaussian smearing of 0.25 eV. Each energy is a single point on 27 k-points, at a smearing of 0.15 eV, with a search for lower electronic states, extrapolated to no smearing. In those the program solves a few k-points and interpolates to the rest, which isn't its default, and the search's trials take a coarser mesh. The other cells' meshes are about as dense. The other methods are such single points on r²SCAN+rVV10's lowest structures, scaled to their own volume of CuAl2: rev-vdW-DF2 (390 eV, lengths × 1.0121) and RPBE+D4 (390 eV, lengths × 0.9952). Neighbours are an element's atoms up to 1.25 times as far as its nearest. A Bader charge is left out where the program warned that the basins are ill-defined. A segregation energy is a form's energy less that of the guest's lowest form in the perfect crystal, so a negative one means that the interface binds it. Whether the guest would dissolve or precipitate isn't tested.", "known_errors": "In our tests on 6 cases at interfaces, twice the area moved the lowest segregation energy by 0.04 eV on average (8% of the mean size, and at most 0.11 eV), and the change in the work of separation by 0.07 eV on average (8% of the mean size, and at most 0.18 eV). Harder searches on other potentials found a form over 0.05 eV lower, in the bulk or at the interface, in none of 20 random cases, and on the faces in 4 of 20. None of those tests had a compound wire or SiO2. ", "lab_check": "Too few measurements could be compared to pass or fail our segregation energies at interfaces. Against the only one, a loosely measured enthalpy at Al's interface with Al₂O₃, r²SCAN bound the guest too weakly, by 57% of the measured size.", "clean_interface": {"method": "r²SCAN+rVV10", "surface_cells_of_wire_and_partner": [3, 20], "angle_between_their_shortest_lattice_vectors_deg": 15.0, "wire_strain_percent": 0, "partner_principal_strains_percent": [3.5, -0.4], "wire_thickness_A": 13.3, "partner_thickness_A": 6.5, "wire_atoms_in_a_full_layer": 18, "wire_atoms_added_at_the_interface": 0, "wires_outer_layers": [{"atoms": 12, "spacing_from_the_partners_first_layer_A": 3.49}, {"atoms": 6, "spacing_from_the_partners_first_layer_A": 4.45}], "pairs_across_the_interface": {"Al-C": {"shortest_A": 3.5}, "Cu-C": {"shortest_A": 4.48}}, "work_of_separation_J_m2": 0.35, "work_of_parting_one_layer_within_the_wire_J_m2": 2.4, "found_by": "learned potentials' searches over translations and the number of the wire's formula units, with the lowest forms relaxed in r²SCAN+rVV10. The orientation and termination were chosen, and the interface was kept sharp."}, "doubts": ["Some of these results are doubtful; see the notes after them."], "in_the_perfect_crystal": [{"form": "in place of Al", "r²SCAN+rVV10": {"site_without_the_guest": {"neighbours": "4 Cu at a mean 2.55 Å and 11 Al at a mean 3.04 Å", "Voronoi_volume_A3": 15.5}, "guest_to_neighbours_A": {"Cu": [2.51, 2.51, 2.51, 2.51], "Al": [2.56, 2.82, 2.82, 3.1, 3.1, 3.1, 3.1, 3.2, 3.2]}, "guest_Voronoi_volume_A3": 15.0, "largest_move_of_the_host_A": 0.13, "guest_Bader_charge_e": -0.69}}], "at_the_interface": [{"form": "in place of Al, 1.7 Å from the plane (the roomiest site)", "such_places_per_nm2": 1.86, "r²SCAN+rVV10": {"site_without_the_guest": {"neighbours": "2 Cu at a mean 2.46 Å and 8 Al at a mean 3.01 Å", "Voronoi_volume_A3": 20.4}, "guest_off_that_site_A": 0.34, "guest_to_neighbours_A": {"Cu": [2.39, 2.39], "Al": [2.48, 2.67, 2.68, 2.7]}, "guest_Voronoi_volume_A3": 19.6, "largest_move_of_the_host_A": 0.15, "guest_Bader_charge_e": -1.14, "segregation_energy_eV": -0.26}}, {"form": "in place of Al, 1.7 Å from the plane", "such_places_per_nm2": 1.86, "r²SCAN+rVV10": {"site_without_the_guest": {"neighbours": "2 Cu at a mean 2.46 Å and 8 Al at a mean 3.01 Å", "Voronoi_volume_A3": 20.4}, "guest_off_that_site_A": 0.35, "guest_to_neighbours_A": {"Cu": [2.39, 2.4], "Al": [2.48, 2.67, 2.68, 2.69]}, "guest_Voronoi_volume_A3": 19.6, "largest_move_of_the_host_A": 0.15, "guest_Bader_charge_e": -1.14, "segregation_energy_eV": -0.26}}, {"form": "in place of Al, 1.8 Å from the plane", "such_places_per_nm2": 0.93, "r²SCAN+rVV10": {"site_without_the_guest": {"neighbours": "2 Cu at a mean 2.46 Å and 8 Al at a mean 3.00 Å", "Voronoi_volume_A3": 20.2}, "guest_off_that_site_A": 0.33, "guest_to_neighbours_A": {"Cu": [2.39, 2.39], "Al": [2.47, 2.67, 2.68, 2.7]}, "guest_Voronoi_volume_A3": 19.5, "largest_move_of_the_host_A": 0.13, "segregation_energy_eV": -0.25}}, {"form": "in place of Al, 1.8 Å from the plane", "such_places_per_nm2": 0.93, "r²SCAN+rVV10": {"site_without_the_guest": {"neighbours": "2 Cu at a mean 2.46 Å and 8 Al at a mean 3.00 Å", "Voronoi_volume_A3": 20.3}, "guest_off_that_site_A": 0.34, "guest_to_neighbours_A": {"Cu": [2.39, 2.39], "Al": [2.47, 2.68, 2.68, 2.69]}, "guest_Voronoi_volume_A3": 19.5, "largest_move_of_the_host_A": 0.16, "segregation_energy_eV": -0.24}}, {"form": "in place of Al, 1.8 Å from the plane", "such_places_per_nm2": 1.86, "r²SCAN+rVV10": {"site_without_the_guest": {"neighbours": "2 Cu at a mean 2.47 Å and 7 Al at a mean 2.97 Å", "Voronoi_volume_A3": 20.3}, "guest_to_neighbours_A": {"Cu": [2.4, 2.4], "Al": [2.48, 2.69, 2.69, 2.69]}, "guest_Voronoi_volume_A3": 19.4, "largest_move_of_the_host_A": 0.1, "segregation_energy_eV": -0.23}}, {"form": "in place of Al, 1.8 Å from the plane", "such_places_per_nm2": 1.86, "r²SCAN+rVV10": {"site_without_the_guest": {"neighbours": "2 Cu at a mean 2.46 Å and 8 Al at a mean 3.00 Å", "Voronoi_volume_A3": 20.2}, "guest_off_that_site_A": 0.33, "guest_to_neighbours_A": {"Cu": [2.39, 2.4], "Al": [2.48, 2.69, 2.69, 2.69]}, "guest_Voronoi_volume_A3": 19.3, "largest_move_of_the_host_A": 0.08, "segregation_energy_eV": -0.23}}, {"form": "in place of Al, 4.0 Å from the plane (the tightest site)", "such_places_per_nm2": 1.86, "r²SCAN+rVV10": {"site_without_the_guest": {"neighbours": "4 Cu at a mean 2.57 Å and 11 Al at a mean 3.00 Å", "Voronoi_volume_A3": 15.1}, "guest_to_neighbours_A": {"Cu": [2.5, 2.5, 2.56, 2.58], "Al": [2.59, 2.69, 2.83, 2.92, 2.92, 3.11, 3.11, 3.21, 3.21, 3.21, 3.22]}, "guest_Voronoi_volume_A3": 14.8, "largest_move_of_the_host_A": 0.12, "segregation_energy_eV": 0.12}}], "lowest_form": {"segregation_energy_eV": {"r²SCAN+rVV10": -0.26, "rev-vdW-DF2": -0.15, "RPBE+D4": -0.1}, "agreement": "The methods agree on the sign. In r²SCAN+rVV10, rev-vdW-DF2 and RPBE+D4 the interface binds the guest. They span 0.16 eV, or 62% of the largest."}, "cohesion": {"method": "The cell is parted between its two materials by 13 Å of vacuum, with a dipole correction, and relaxed. The change in the work of separation is the guest's energy on the faces less that in its lowest form at the interface (Rice and Wang's measure), so a positive one strengthens it and a negative one embrittles it. This is ideal brittle parting, with no plasticity, and it matters only as far as the guest gathers there. r²SCAN+rVV10 relaxed 2 of the potential's forms on the faces. The two materials stay joined at the cell's second interface.", "lab_check": "This sort missed its lab check, of the sign of a guest's effect on adhesion. With the guest in the lowest form that counted on either face, r²SCAN (in some cases r²SCAN+rVV10) had the right sign in 12 of 13 cases where it lowers a measured adhesion, and in 6 of 11 where it raises one (3 of 11 before we found values on oxides' faces unsound, and stopped counting them). With the guest kept on the wire's face those were 9 of 13 and 9 of 11. Most of the measurements are loose, and a bare face can be far more reactive than a real one.", "doubts": ["Some of these results are doubtful; see the notes after them."], "with_the_guest_on_the_face_of_the_wire": {"form": "in place of Al, 0.2 Å beneath the outermost plane of the face of CuAl2", "r²SCAN+rVV10": {"site_without_the_guest": {"neighbours": "2 Cu at a mean 2.46 Å and 8 Al at a mean 3.00 Å"}, "guest_off_that_site_A": 0.34, "guest_to_neighbours_A": {"Cu": [2.39, 2.39], "Al": [2.48, 2.68, 2.68, 2.68]}, "largest_move_of_the_host_A": 0.13, "guest_Bader_charge_e": -1.16, "change_in_work_function_eV": -0.01, "segregation_energy_eV": -0.22}, "change_in_work_of_separation_eV_per_guest": {"r²SCAN+rVV10": 0.03, "rev-vdW-DF2": 0.0, "RPBE+D4": 0.0}, "at_this_coverage": {"r²SCAN+rVV10": {"J_m2": 0.0, "percent_of_the_clean_work": 1.3}}, "agreement": "In r²SCAN+rVV10, rev-vdW-DF2 and RPBE+D4 the value is within 0.05 eV of zero."}, "with_the_guest_on_the_face_of_the_other_material": "No form there counted, so there's no value, though that parting may be the easier one.", "notes_on_the_results": {"doubts": ["In RPBE+D4, on the faces, the program questioned a state or an energy (dispersion_reference_change)."]}}, "structure": {"about": "The lowest form at the interface, relaxed in r²SCAN+rVV10, in Å, from the guest outwards. The interface is normal to z.", "cell": [[5.99, 5.99, 0.0], [-11.981, 5.99, 0.0], [-0.42, -0.42, 19.72]], "atoms": "Si 0.00 0.00 0.00; Cu -0.74 2.18 -0.65; Cu 2.17 -0.74 -0.68; Al -1.74 -1.75 0.23; Al -1.75 0.21 -2.01; Al 0.20 -1.74 -2.03; Al 1.29 1.29 -1.98; Al 1.41 -2.93 0.19; Al -2.95 1.42 0.21; Al 1.37 3.16 0.25; Al 3.21 1.31 0.26; C 0.31 -0.20 3.72; C -1.08 0.20 3.72; Cu -0.73 -3.76 -0.73; Cu -3.76 -0.73 -0.70; Cu -0.76 2.23 -3.15; Cu 2.23 -0.75 -3.17; C 1.32 0.80 3.72; C 0.72 -1.60 3.72; C -1.48 1.59 3.73; C -2.08 -0.80 3.72; Al 0.21 0.21 -4.37; C 0.91 2.19 3.73; Al -2.81 -2.82 -2.05; C -0.28 -2.60 3.72; C -0.48 2.60 3.73; Al 4.27 -1.69 0.22; Al -1.70 4.28 0.24; C 2.71 0.40 3.72; C -1.68 -2.19 3.72; Al 0.19 4.26 -1.98; Al 3.17 -2.81 -2.05; Al -2.81 3.18 -2.03; Al 4.26 0.20 -2.01; C 2.11 -2.00 3.74; C 3.11 -1.00 3.73; Cu -3.77 -0.76 -3.17; Cu -0.75 -3.76 -3.18; Al -1.72 -1.71 -4.39; C -3.48 -0.40 3.73; C -2.88 2.00 3.73; C 1.92 3.20 3.73; Al -4.71 1.30 -2.03; Al 1.31 -4.71 -2.04; Al -2.80 1.27 -4.39; Al 1.28 -2.78 -4.40; C 3.71 1.40 3.73; C 0.12 -3.99 3.74; C -3.88 1.00 3.73; C -0.88 3.99 3.73; Al 1.26 3.20 -4.37; Al 3.20 1.28 -4.39; C -2.68 -3.20 3.73; C 2.52 -3.39 3.75; Al 3.24 -4.77 0.25; Al -4.78 3.25 0.26; Al -5.88 0.17 0.21; C 1.51 -4.40 3.74; C -4.48 -1.40 3.74; C -3.28 3.39 3.73; C 4.51 -1.40 3.74; Cu -0.76 2.23 -5.56; Cu 2.24 -0.74 -5.58; Al 6.14 0.12 0.19; C -2.28 4.39 3.73; Al -1.72 4.26 -4.39; Al 4.26 -1.71 -4.40; C 5.11 1.00 3.74; Cu 5.22 -3.75 -0.77; Cu -3.76 5.22 -0.77; C -5.27 1.40 3.73; C 3.91 -3.80 3.74; C 5.51 -0.40 3.75; Al 6.15 -1.70 -2.06; Cu -0.76 -3.74 -5.58; Cu -3.76 -0.76 -5.57; C 4.91 -2.79 3.74; Al -1.72 0.18 -6.76; Al 0.20 -1.69 -6.77; Al 1.28 1.29 -6.77; C -5.87 -1.00 3.74; C 0.37 -0.21 7.06; C -4.67 3.80 3.73; C -0.02 1.18 7.07; C -0.63 -1.22 7.05; Cu 5.23 -3.75 -3.21; Al 3.20 -4.72 -4.41; Al -4.72 3.21 -4.41; Al -5.79 0.20 -4.40; C -6.28 0.40 3.73; C -5.68 2.79 3.73; C 1.77 -0.61 7.11; C -2.02 -0.81 7.05; C -1.42 1.58 7.12; C 0.98 2.18 7.05; C -2.43 0.57 7.07; C -0.22 -2.60 7.07; C 2.78 0.39 7.06; Al 6.19 0.21 -4.41; C 2.37 1.78 7.05; C 2.18 -2.02 7.09; C 1.17 -3.02 7.06; Al -2.81 -2.81 -6.76; C 6.90 -0.80 3.74; C -1.83 2.98 7.08; C -3.02 -1.82 7.08; C 0.56 3.57 7.07; Al -7.69 0.17 -2.06; Al -2.81 3.19 -6.76; Al 0.18 4.27 -6.75; Al 3.19 -2.78 -6.78; Al 4.29 0.21 -6.77; C -3.82 0.99 7.05; C -1.23 -3.61 7.13; C -0.82 3.98 7.05; C -2.63 -3.21 7.07; C 4.16 -0.02 7.06; C 3.57 -2.41 7.06; Cu -0.79 2.22 -7.97; Cu 2.25 -0.74 -7.98; Al 1.30 -4.68 -6.77; Al -4.70 1.28 -6.77; C 1.57 -4.41 7.05; C -3.22 3.37 7.07; C -4.42 -1.41 7.12; C 4.57 -1.41 7.05; Cu 5.23 -3.74 -5.59; C -4.22 2.38 7.05; C -4.82 -0.01 7.07; C -7.67 0.80 3.73; C 7.91 0.20 3.74; Cu -0.75 -3.73 -7.98; C 5.17 0.98 7.11; Cu -3.78 -0.78 -7.97; Cu 8.22 -0.76 -3.20; C 3.97 -3.81 7.09; C 2.96 -4.81 7.06; Al 0.18 0.18 -9.10; C -3.62 4.77 7.13; Al 6.18 -1.69 -6.78; C -6.21 0.38 7.06; C 5.96 -1.82 7.06; Al -1.74 -1.71 -9.10; C -5.61 2.79 7.06; C -8.67 -0.20 3.73; Cu 1.85 -1.12 9.36; Al 1.31 -2.77 -9.11; Al -2.85 1.25 -9.10; Cu -1.26 1.74 9.37; C 6.57 0.58 7.07; Al 1.24 3.15 -9.10; Al 3.21 1.32 -9.10; C -6.61 1.78 7.11; Cu 8.23 -0.75 -5.59; C 6.96 -0.81 7.11; C -7.21 -0.62 7.05; Al -1.72 4.26 -9.10; Al 4.31 -1.67 -9.11; Al -7.69 0.20 -6.78; Cu 5.24 -3.73 -7.99; Cu -1.14 -4.12 9.36; Cu -4.26 -1.25 9.37; Al 3.21 -4.67 -9.11; Al -4.68 3.22 -9.10; Al -5.82 0.19 -9.10; Al 6.21 0.23 -9.11; C -8.60 -0.21 7.07; Cu 8.24 -0.74 -7.98; Cu -7.12 1.86 9.36; Cu 7.85 -1.13 9.36"}, "notes_on_the_results": {"doubts": ["In RPBE+D4, at the interface, the program questioned a state or an energy (dispersion_reference_change)."]}, "run_times": ["r²SCAN+rVV10 stresses of the perfect crystal, for its lattice, in the DFT code (6 atoms): 122 s on 16 vCPUs (AMD EPYC).", "relaxations with the learned potential PET-MAD, which propose the guest's sites, 3 runs (96 to 170 atoms): 57 to 407 s each on 16 vCPUs (AMD EPYC, Intel Xeon).", "r²SCAN+rVV10 relaxation, 21 runs (96 to 170 atoms): 84 to 3,829 s each on 8 vCPUs (AMD EPYC, Intel Xeon).", "r²SCAN+rVV10 single point, with a search for lower electronic states, in the DFT code, 2 runs (96 atoms): 404 to 581 s each on 8 vCPUs (Intel Xeon).", "rev-vdW-DF2 stresses of the perfect crystal, for its lattice, in the DFT code (6 atoms): 88 s on 16 vCPUs (AMD EPYC).", "rev-vdW-DF2 single point, with a search for lower electronic states, in the DFT code, 2 runs (96 atoms): 165 to 300 s each on 8 vCPUs (AMD EPYC, Intel Xeon).", "RPBE+D4 stresses of the perfect crystal, for its lattice, in the DFT code (6 atoms): 64 s on 16 vCPUs (AMD EPYC).", "RPBE+D4 single point, with a search for lower electronic states, in the DFT code, 2 runs (96 atoms): 210 to 276 s each on 8 vCPUs (AMD EPYC, Intel Xeon).", "r²SCAN+rVV10 single point, with a search for lower electronic states, in the DFT code, 2 runs (170 atoms): 30 to 40 s each on one H200.", "r²SCAN+rVV10 single point, with a search for lower electronic states, in the DFT code, 8 runs (170 atoms): 324 to 1,178 s each on 16 vCPUs (AMD EPYC, Intel Xeon).", "rev-vdW-DF2 single point, with a search for lower electronic states, in the DFT code, 2 runs (170 atoms): 211 to 308 s each on 16 vCPUs (AMD EPYC).", "rev-vdW-DF2 single point, with a search for lower electronic states, in the DFT code, 2 runs (170 atoms): 19 to 22 s each on one H200.", "RPBE+D4 single point, with a search for lower electronic states, in the DFT code, 2 runs (170 atoms): 186 to 884 s each on 16 vCPUs (Intel Xeon).", "RPBE+D4 single point, with a search for lower electronic states, in the DFT code, 2 runs (170 atoms): 18 to 20 s each on one H200."]}